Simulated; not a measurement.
{"formula": "CrPd2", "space_group": "Pnma", "property": "electric field gradients and quadrupole couplings", "method": {"name": "r²SCAN", "program": "our DFT code", "known_error": "In our tests on 74 crystals, none a known magnet or with a U, 83 quadrupole couplings lay typically 10% from the measured ones, but small ones can be far off, and in four salts with nearly degenerate d orbitals Fe's Mössbauer splittings were mostly 1.6 to 3 times too large."}, "notes": ["The gradients are for atoms at rest. Vzz is the tensor's principal value of largest size. A coupling is the size of eQVzz/h, for the isotope's tabulated quadrupole moment Q (Stone, IAEA, INDC(NDS)-0833, 2021). A site's number counts its element's sites in the structure's order.", "The gradients are those of the magnetic state, whose order, uneven filling of the orbitals or slight distortion can give a site a gradient or an asymmetry that the structure's symmetry forbids. Where it makes a site's atoms differ, the largest is given. An NQR line leaves out the hyperfine field of that order, which would split it.", "The remaining notes are on the crystal's structure and ground state.", "r²SCAN can give a metal moments that are too large, or that the real one lacks, and can choose the wrong order.", "r²SCAN's large moments on Cr made several metals' volumes over 5% too large in our tests."], "caution": "Some of these results are doubtful; see the notes after them.", "values": {"sites": {"Cr": {"Vzz_1e21_V_per_m2": 0.72, "asymmetry": 0.45, "Vzz_axis": "at 40° to its shortest bond (to Pd)", "isotope": "53Cr", "quadrupole_coupling_size_MHz": 2.6, "highest_NQR_line_MHz": 1.34}, "Pd1": {"Vzz_1e21_V_per_m2": -4.4, "asymmetry": 0.51, "isotope": "105Pd", "quadrupole_coupling_size_MHz": 70.2, "highest_NQR_line_MHz": 20.1}, "Pd2": {"Vzz_1e21_V_per_m2": 3.77, "asymmetry": 0.3, "isotope": "105Pd", "quadrupole_coupling_size_MHz": 60.2, "highest_NQR_line_MHz": 17.8}}}, "structure": {"cell": {"a": 5.467, "b": 3.963, "c": 8.175}, "sites": [["Cr", "4c", 0.1429, 0.25, 0.0915], ["Pd", "4c", 0.1014, 0.25, 0.7596], ["Pd", "4c", 0.1407, 0.25, 0.4223]], "relaxed_in": "r²SCAN", "starting_structure": "a guess, made by putting other elements into another crystal's structure, and relaxing or resizing it with learned potentials"}, "ground_state": {"method": "r²SCAN", "program": "our DFT code", "energy_above_hull_meV_per_atom": 0, "magnetic_order": "antiferromagnetic"}, "notes_on_the_results": {"notes": ["By Löwdin's projections, Cr's d orbitals hold 4.87 electrons, and dxy + dx²−y² − (dxz + dyz)/2 − dz² is +0.03, with z along the axis of Vzz. These counts move charge from anions to cations, so they compare only between sites with like neighbours, and to about 0.03 electron. A positive imbalance makes Vzz more positive, but uneven p orbitals, which aren't counted, often outweigh it.", "The gradient at Pd1 and Pd2 is what is left of large parts that cancel. In our repeats of gradients over 0.3 × 10²¹ V/m² that passed our other checks, our DFT code's and VASP's sizes differed by over a quarter at 3 of 36 sites of Pd and 12 of 55 of Pt.", "At Pd1 and Pd2, a coarser mesh of k-points may change the gradient by up to a quarter, or by 0.04 × 10²¹ V/m² where it is small.", "The remaining notes are on the crystal's structure and ground state.", "Learned potentials relaxed some other structures of this formula and put them higher, and DFT didn't calculate them, so one may still be lower.", "In its magnetic order, a distortion shifts atoms by up to 0.02 Å, which is averaged out in the structure that is given."]}, "run_times": {"this_property": ["Our DFT code, r²SCAN single point with electric field gradients, 2 runs (24 atoms, spin-polarised): 83 s (250 k-points) and 3.6 min (540 k-points) on 16 vCPUs (Intel Xeon).", "Our DFT code, r²SCAN single point (24 atoms, 250 k-points, spin-polarised): 65 s on 16 vCPUs (AMD EPYC).", "Together these used 97 vCPU-minutes."]}}